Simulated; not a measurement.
{"formula": "K3Te2S", "space_group": "P-62m", "property": "orbital make-up of the electronic states", "method": {"name": "r²SCAN+rVV10, with Löwdin's projections of the states", "program": "our DFT code", "known_error": "In our tests on 61 crystals, our DFT code and VASP agreed within 0.05 eV on a centre and 1 point on a share nine times in ten, but another choice of orbitals often changes a share by 10 to 60% of itself, and typically moves a centre by 0.1 eV, or by 0.3 for an early metal's d and 0.7 for a metal's p."}, "notes": ["Our DFT code projects the states on free atoms' orbitals, made orthogonal by Löwdin's method, and our own script averages over energy, so counts and shares are approximate.", "A shell's centre is the mean energy of the middle 80% of its filled states, over all its element's atoms, and its marks are the means around their 10% and 90% points. Its count includes its share of the bonds, so a formally empty shell has one too.", "Energies are from the valence-band top, and states are counted down to −17 eV. A shell may have gaps between its marks, so its centre is a mean and needn't be a level. Weight in a distant band can pull a mark far out, and the centre too.", "The shares of the highest filled and the lowest empty state are means over any states that are degenerate with them. Those within 0.3 eV can differ, since a flatter band nearby can outweigh that state.", "The rest of the states lies in shells that aren't named, such as most elements' outer s, or in no orbital, as between the atoms. Most metals' empty p shells aren't projected on, so their neighbours' counts and shares take in part of that weight.", "These states are calculated without spin–orbit coupling, which would split Te 5p.", "The remaining notes are on the crystal's structure and ground state.", "With spin–orbit coupling a gap in r²SCAN+rVV10 is usually too narrow, so it needn't be nearer the real one than the gap without."], "caution": "The crystal's structure or ground state is in some doubt; see the notes after the results.", "values": {"filled_shells": {"K 3p": {"electrons_per_atom": 6.0, "centre_eV": -13.97, "lower_mark_eV": -14.2, "upper_mark_eV": -13.7}, "Te 5s": {"electrons_per_atom": 1.8, "centre_eV": -10.29, "lower_mark_eV": -11.5, "upper_mark_eV": -8.5}, "Te 5p": {"electrons_per_atom": 4.8, "centre_eV": -1.67, "lower_mark_eV": -3.7, "upper_mark_eV": -0.3}, "S 3p": {"electrons_per_atom": 4.8, "centre_eV": -2.45, "lower_mark_eV": -5.2, "upper_mark_eV": -0.7}}, "shares_within_0.3_eV_of_the_valence_band_top_percent": {"Te 5p": 95, "S 3p": 2, "the rest": 3}, "shares_within_0.3_eV_of_the_conduction_band_bottom_percent": {"Te 5p": 83, "Te 5s": 11, "the rest": 6}, "shares_of_the_highest_filled_state_percent": {"Te 5p": 93, "S 3p": 5, "the rest": 2}, "shares_of_the_lowest_empty_state_percent": {"Te 5p": 79, "Te 5s": 12, "the rest": 9}}, "structure": {"cell": {"a": 9.054, "c": 6.362}, "sites": [["K", "3f", 0.2875, 0, 0], ["K", "3g", 0.671, 0, 0.5], ["Te", "4h", "1/3", "2/3", 0.2197], ["S", "2e", 0, 0, 0.3316]], "relaxed_in": "r²SCAN+rVV10", "starting_structure": "a calculated one, made by putting other elements into a structure from the Materials Project or the Crystallography Open Database and relaxing it with the learned potential PET-OMat"}, "ground_state": {"method": "r²SCAN+rVV10", "program": "our DFT code", "energy_above_hull_meV_per_atom": 34, "magnetic_order": "none"}, "notes_on_the_results": {"notes": ["The highest energy at which K 3p holds most of the states is −13.46 eV, and the next band begins 1.85 eV above that.", "The remaining notes are on the crystal's structure and ground state.", "In r²SCAN+rVV10, a gap as narrow as this crystal's is often half the real one, or less."]}, "run_times": {"this_property": ["Our DFT code, r²SCAN+rVV10 single point with density of states (12 atoms, 80 k-points, 441-point k-mesh for the density of states): 14 s on 16 vCPUs (AMD EPYC)."]}}